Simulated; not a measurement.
{"formula": "Ti5VRh6", "space_group": "Immm", "property": "magnetic ground state among collinear orders", "method": {"name": "r²SCAN", "program": "dft", "known_error": "On metals of V to Ni other than oxides and halides in our tests, it told rightly whether a magnet has a net moment or is an antiferromagnet in 82 of 96, made strong magnets' net moments 14% too large on average, and gave moments to 13 of 22 that have no magnetic order. Its competing phases and elements may have used any of our builds. Put on one zero, their energies agreed within 0.13 meV per atom in nine of ten, but about one magnetic run in fifty ended in another state."}, "notes": ["The moments are spins alone, and a site's is that within a sphere whose radius is about 0.4 of its atom's shortest bond.", "Plain r²SCAN's moments in the antiferromagnetic metals that we tested were about right where the measured ones are large, but 1 to 2 μB too high where those are about 2 μB or less. Plain r²SCAN also gives moments, small or large, to many metals that have no magnetic order."], "caution": "Some of these results are doubtful; see the notes after them.", "values": {"magnetic_order": "antiferromagnetic", "kind_of_order_is_decided_in_this_method": true, "net_moment_μB_per_formula_unit": 0.0, "site_moments_μB": {"V": [1.61, -1.61]}, "list_of_orders": [{"order": "the ground state's order (spins opposed in all of the V–V pairs at 4.18 Å, none at 6.86 Å and half at 7.30 Å)", "energy_meV_per_magnetic_atom": -25}, {"order": "spins opposed in all of the V–V pairs at 4.18 Å, all at 6.86 Å and half at 7.30 Å", "energy_meV_per_magnetic_atom": -22}, {"order": "parallel spins", "energy_meV_per_magnetic_atom": 0}, {"order": "spins opposed in none of the V–V pairs at 4.18 Å, all at 6.86 Å and half at 7.30 Å", "energy_meV_per_magnetic_atom": 1.3}]}, "structure": {"cell": {"a": 4.184, "b": 6.865, "c": 12.188}, "sites": [["Ti", "2a", 0, 0, 0], ["Ti", "4i", 0, 0, 0.3581], ["Ti", "4j", 0.5, 0, 0.1839], ["V", "2d", 0.5, 0, 0.5], ["Rh", "4h", 0, 0.2834, 0.5], ["Rh", "8l", 0, 0.2299, 0.1671]], "relaxed_in": "r²SCAN", "starting_structure": "a calculated one from the Alexandria database"}, "ground_state": {"method": "r²SCAN", "program": "dft", "energy_above_hull_meV_per_atom": 0}, "notes_on_the_results": {"notes": ["By their coarse meshes of k-points, the list's energies can be several meV off.", "Spins are opposed in all of the V–V pairs at 4.18 Å. The spins form alternating (101) layers, 4.0 Å apart.", "This is the lowest state found from six collinear starts. The list's distances and energies, per V, are from rougher runs with fewer k-points, on the structure relaxed from parallel spins. With the full k-points, and relaxed only where that promised a gain, this state lies 25 meV per V below parallel spins. Relaxing this order promised next to no gain, so its structure is the one to which the parallel start relaxed. The list leaves out further states, from +16.6 up."]}}